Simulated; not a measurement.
{"formula": "BaMn2As2", "space_group": "I4/mmm", "property": "relaxed structure and ground state", "method": {"name": "revPBE", "program": "dft", "in_general": "The crystal is relaxed with density functional theory in a plane-wave PAW code, using revPBE, a GGA functional, with spin. DFT starts from a learned potential's guess (PET-MAD or PET-OMat) where that lies near the starting structure, and from the starting structure too where the guess goes far. A few collinear magnetic orders are tried wherever a moment survives, and the relaxation keeps the starting symmetry unless such an order lowers it. All this is at 0 K, for perfectly ordered crystals, without zero-point energy, spin–orbit coupling, a Hubbard U or long-range dispersion forces."}, "values": {"volume_Å3_per_atom": 23.26, "density_g_per_cm3": 5.67, "formation_energy_eV_per_atom": -0.679, "band_gap_eV": 0.24, "least_direct_gap_eV": 0.38, "magnetic_order": "antiferromagnetic", "net_spin_moment_μB_per_formula_unit": 0.0, "largest_atomic_spin_moment_μB": 3.54}, "structure": {"cell": {"a": 4.153, "c": 13.485}, "sites": [["Ba", "2a", 0, 0, 0], ["Mn", "4d", 0, 0.5, 0.25], ["As", "4e", 0, 0, 0.358]], "relaxed_in": "revPBE", "starting_structure": "a calculated one from the Materials Project", "before_relaxation": {"space_group": "I4/mmm", "cell": {"a": 4.264, "c": 13.381}, "sites": [["Ba", "2a", 0, 0, 0], ["Mn", "4d", 0, 0.5, 0.25], ["As", "4e", 0, 0, 0.3619]]}}, "notes_on_the_results": {"notes": ["Relaxed BaMn₂As₂: space group I4/mmm, 5 atoms in the primitive cell, 23.26 Å³ per atom, 5.67 g/cm³", "Neighbours: Ba has 8 As at 3.51 Å [BaAs₈ cube]. Mn has 4 As at 2.54 Å and 4 Mn at 2.94 Å [MnAs₄ tetrahedron]. As has 4 Mn at 2.54 Å and 4 Ba at 3.51 Å. The shortest Ba–Mn distance is 3.96 Å.", "DFT ends in this structure both from the starting structure and from a learned potential's guess.", "Formation energy: −0.679 eV per atom, from bcc Ba (space group Im-3m), α-Mn (space group I-43m, taken as ferrimagnetic, unlike the real metal) and grey As (space group R-3m).", "Magnetism: antiferromagnetic, with no net moment. Spins are opposed in all of the Mn–Mn pairs at 2.94 Å and in none at 4.15 Å. The spins form alternating (101) layers, 2.0 Å apart. The moments within atomic spheres, whose radii are about 0.4 of each atom's shortest bond and so grow with it, are Mn ±3.54 μB.", "This is the lowest state found from 23 collinear starts. On one structure close to the final one, rougher runs with fewer k-points give the states these energies in meV per Mn, by the share of Mn–Mn pairs that are opposed: this order (all at 2.94 Å and all at 6.74 Å), −418; all at 2.94 Å and none at 6.74 Å, −396; half at 2.94 Å and none at 6.74 Å, −266; half at 2.94 Å and half at 6.74 Å, −214; parallel, 0. With each relaxed and with the full k-points, this state lies 362 meV per Mn below parallel spins. The list leaves out further states, from +2.1 up.", "Band gap (revPBE): 0.24 eV, indirect, from Γ to a point near k = (0, 0, 0.56). At their nearest, the two edges' k-points lie 0.26 Å⁻¹ apart. The least direct gap is 0.38 eV, at a point near k = (0, 0, 0.61). Here k is in the reciprocal axes of the conventional cell."]}, "run_times": {"this_calculation": ["revPBE single point, 36 runs: from 5 s (5 atoms, 288 k-points, spin-polarised, light settings) to 23 s (20 atoms, 98 k-points, spin-polarised, light settings) on 4 vCPUs, summing to 7.0 min.", "revPBE single point, 3 runs (spin-polarised, light settings): from 12 s to 16 s (both of those: 20 atoms, 128 k-points) on 16 vCPUs, summing to 42 s.", "revPBE relaxation, 6 runs (5 atoms, spin-polarised): from 12 s (147 k-points, 5 steps) to 33 s (400 k-points, 6 steps) on 4 vCPUs (AMD EPYC), summing to 1.7 min.", "revPBE relaxation, 5 runs (spin-polarised): from 5 s (10 atoms, 96 k-points, 2 steps) to 84 s (20 atoms, 120 k-points, 6 steps) on 16 vCPUs, summing to 2.0 min.", "revPBE single point with band energies, 2 runs (5 atoms, 400 k-points, spin-polarised): 13 s (bands at 10 k-points) and 19 s (bands at 112 k-points) on 4 vCPUs (AMD EPYC).", "Together these used 80 vCPU-minutes."]}}